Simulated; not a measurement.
{"formula": "V3CrAl2", "space_group": "Cmmm", "property": "altermagnetism and spin splitting", "method": {"name": "r²SCAN", "program": "dft", "known_error": "Its classing of a given order agreed with a second analysis for all 137 antiferromagnets in our tests, so it is as sure as the calculated order and structure."}, "notes": ["The remaining notes are on the crystal's structure and ground state.", "r²SCAN puts the magnetic metals Cr, Fe and Co too low in energy beside many of their compounds, so one that has been made can seem unstable, most of all where that element is among its competing phases.", "r²SCAN can give a metal moments that are too large, or that the real one lacks, and can choose the wrong order.", "r²SCAN's large moments on V made several metals' volumes over 5% too large in our tests."], "structure": {"cell": {"a": 4.099, "b": 10.027, "c": 8.335}, "sites": [["V", "4k", 0, 0, 0.2416], ["V", "8n", 0, 0.331, 0.2576], ["Cr", "4i", 0, 0.1807, 0], ["Al", "2b", 0.5, 0, 0], ["Al", "2c", 0.5, 0, 0.5], ["Al", "4j", 0, 0.1634, 0.5]], "relaxed_in": "r²SCAN", "starting_structure": "a calculated one from the Alexandria database"}, "values": {"is_altermagnet": false, "largest_spin_moment_within_a_sphere_μB": 2.46}, "ground_state": {"method": "r²SCAN", "program": "dft", "energy_above_hull_meV_per_atom": 84, "magnetic_order": "antiferromagnetic"}, "notes_on_the_results": {"notes": ["In the calculated order, spins are opposed in all of the Cr–Cr pairs at 2.48 Å and in all of the V2–V2 pairs at 2.61 Å. An element's sites are numbered as they come in the structure. The real crystal's pattern can be another.", "It isn't an altermagnet, since a translation takes one spin's atoms to the other's, which makes the two spins' bands the same at every k-point. None of the orders that were searched is one."]}}